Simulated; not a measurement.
{"material": "amorphous SiO₂/largely crystalline HfO₂ with an oxide layer of 75% Sn and 25% Nd", "family": "dipole layers between amorphous silica and largely crystalline hafnia", "design": {"dopant": "Sn", "codopant": "Nd", "share": 25}, "added_cations_1e14_per_cm2": {"Nd": 1.81, "Sn": 5.44}, "method": "Learned potentials made this structure. NEP89 quenched the two films, and PET-MAD relaxed them, and then, with every mass set to 25 u, melted the middle of the stack at 5000 K, held it at 3200 K for 4.5 ps, cooled it to 1400 K in 9 ps and then to 100 K, and relaxed it. r²SCAN in our DFT code at 500 eV (PAW, Γ point, dipole correction) then relaxed it for up to 12 steps, towards 0.12 eV/Å. Atoms tagged 0 stayed where the potentials put them, and those tagged 2 moved as one body. The undoped stacks' and crystalline oxides' values were calculated beforehand in our DFT code, with the same PAW files. A threshold shift is the vacuum step of a blank, which is the same stack with a layer of HfO₂, less this stack's. The learned potential is poor for open 4f shells, so it melted La in place of Nd, and only the DFT relaxation tells the two apart. There Nd is trivalent, with its 4f electrons held in the core, so their levels are left out of the gap.", "check_against_measurements": "This method missed its check: for six elements, differences between mean shifts were 0.32 V off, where 0.25 was allowed and predicting no change gives 0.44. That supports a large change's direction, and not its size. The other quantities are unchecked. No measured shift was compared for Nd. No measured shift was compared for Sn.", "limits": "There is no silicon channel, gate metal or fixed charge, and the layer was put at the interface by hand. The potentials have no explicit long-range electrostatics. PET-MAD's energies favour large dipoles more than r²SCAN's do, so it probably exaggerates differences between layers. The slab's free faces can set its gap. The melt's height is fixed by an assumed volume for each oxide, which the added thickness mostly repeats.", "note": "This is one small glass. Its step scatters from glass to glass by 0.6 to 1.2 V, depending on the layer, so only the mean of many is a prediction. A state's shares are as our DFT code divides it among the atoms, and another division would give other shares.", "caution": "Some of these results are doubtful; see the notes after them.", "zero_of_the_shifts": "The blank only adds HfO₂ to HfO₂, which should shift nothing, yet its vacuum step lies 0.26 ± 0.05 V from that of the stack with no layer, for an unknown cause. So the zero of these shifts is unsure by about that much, and those from the blank were mostly more negative than the measured ones. This layer's mean shift is negative from the blank and positive from the stack with no layer, so the calculation doesn't show which way it moves a threshold.", "threshold_shift_of_all_cells_V": {"mean": -0.174, "standard_error": 0.07, "cells": 122, "mean_from_the_stack_with_no_layer": 0.072}, "r2SCAN": {"vacuum_step_hafnia_less_silica_eV": -0.61, "slab_gap_eV": 3.045, "highest_filled_state_shares": {"O": 0.95, "Si": 0.0, "Hf": 0.05, "Nd": 0.0, "Sn": 0.0}, "lowest_empty_state_shares": {"O": 0.59, "Si": 0.07, "Hf": 0.01, "Nd": 0.01, "Sn": 0.32}, "threshold_shift_V": -0.785, "largest_force_left_eV_per_angstrom": 0.464, "dopants": {"Nd": {"effective_coordination_number": 5.89, "oxygen_bond_angstrom": 2.413, "share_of_its_oxygens_on_Si": 0.5, "share_of_its_oxygens_on_Hf": 0.42}, "Sn": {"effective_coordination_number": 4.86, "oxygen_bond_angstrom": 2.008, "share_of_its_oxygens_on_Si": 0.43, "share_of_its_oxygens_on_Hf": 0.54}}, "Si_O_Si_bridges": 39, "oxygens_on_one_Si": 18, "O_O_bonds": 0}, "structure_from_the_learned_potentials": {"cell_angstrom": [10.5, 10.5, 29.0], "elements": "O O Si O Si O O O O O Si Si O O O O O O O Si O O Si O O O O O Si O O O O Si O Si O Si O O Si O O O Si O O O Si O Si Si Si Si Si O O O O O O O O O Si Si Si Si O Si O Si O O O Hf O O O O O O O Hf Hf O O O O O Hf Hf O O O O O O Hf Hf O O Hf O Hf O O Hf Hf O Hf Hf O O Hf O Hf O O Hf O O O O O O Hf O Hf O O Hf O O O Hf O Hf Hf O O Hf Hf O O O O Nd O Sn Sn O O O O Sn Sn O O O Nd O Sn O O Sn O", "tags": "11101100100001111100010011001010101110101001101101000000001100000111111121221212111222211121221111211111122112211222122221212222112211121122211211111111111111111111111", "positions_angstrom": [[3.642, 4.955, 11.803], [9.449, 1.854, 10.26], [2.183, 0.525, 9.328], [2.556, 7.418, 8.523], [2.775, 9.571, 14.793], [9.335, 8.762, 17.205], [2.048, 0.667, 7.696], [3.734, 3.728, 5.762], [1.411, 9.642, 9.62], [0.396, 8.59, 7.479], [4.088, 7.032, 8.173], [5.14, 9.681, 6.644], [4.251, 5.845, 7.085], [6.487, 2.297, 16.095], [5.644, 0.701, 12.723], [0.474, 3.549, 11.723], [0.376, 7.416, 9.948], [10.296, 8.862, 12.292], [7.866, 5.01, 7.374], [4.957, 4.532, 6.447], [5.914, 10.472, 7.845], [8.33, 10.42, 8.968], [1.022, 4.642, 8.336], [4.654, 8.32, 7.383], [4.28, 3.567, 9.997], [6.167, 8.924, 9.88], [7.579, 8.41, 7.674], [7.849, 2.363, 8.113], [7.067, 4.633, 11.393], [9.134, 9.117, 5.602], [3.158, 0.562, 15.532], [1.551, 3.405, 7.424], [7.14, 4.329, 9.785], [1.189, 8.236, 8.827], [6.958, 1.334, 10.58], [10.036, 7.563, 11.351], [4.949, 8.343, 12.268], [7.139, 3.821, 8.193], [2.176, 5.062, 9.403], [9.204, 5.132, 5.23], [0.226, 2.797, 10.292], [6.347, 9.361, 5.568], [3.873, 10.435, 5.971], [10.367, 4.005, 9.254], [7.133, 0.724, 12.114], [7.524, 7.031, 5.487], [6.395, 6.041, 11.941], [1.502, 1.865, 9.97], [2.306, 0.413, 6.112], [3.621, 0.317, 10.087], [7.704, 5.474, 5.825], [7.001, 9.549, 8.669], [0.225, 5.644, 5.618], [2.143, 3.384, 5.883], [7.676, 8.526, 6.049], [5.615, 3.677, 7.664], [6.231, 4.824, 5.418], [2.024, 1.841, 5.379], [4.532, 6.306, 9.585], [5.98, 3.584, 12.073], [0.423, 7.21, 5.162], [0.58, 5.734, 7.212], [1.295, 9.807, 5.447], [1.266, 4.502, 5.054], [0.193, 8.676, 5.887], [3.611, 5.057, 10.114], [10.041, 4.712, 12.508], [8.132, 1.44, 9.452], [10.492, 6.21, 12.16], [9.161, 10.285, 16.703], [3.589, 2.264, 12.342], [4.438, 3.375, 11.621], [9.14, 6.775, 22.112], [3.868, 2.921, 20.386], [7.39, 9.528, 23.885], [5.643, 8.239, 23.506], [3.946, 5.797, 20.324], [2.144, 4.255, 21.922], [2.092, 1.499, 18.862], [3.894, 1.845, 23.944], [8.216, 4.642, 15.196], [5.227, 9.891, 17.559], [2.371, 9.707, 17.626], [9.146, 2.996, 23.51], [0.392, 0.411, 22.411], [5.648, 4.247, 21.925], [0.396, 1.845, 23.939], [5.04, 6.672, 17.569], [3.901, 0.115, 20.326], [7.393, 0.324, 20.357], [9.141, 8.24, 23.504], [0.682, 8.117, 16.998], [3.887, 9.529, 23.88], [7.391, 7.087, 23.932], [2.526, 6.831, 17.371], [8.759, 4.42, 17.739], [5.58, 1.569, 18.746], [6.438, 8.257, 19.483], [7.392, 5.656, 22.406], [1.777, 1.425, 16.927], [2.935, 5.144, 15.024], [8.428, 0.705, 17.832], [5.744, 3.198, 19.954], [10.404, 2.862, 19.677], [2.081, 9.873, 19.668], [3.889, 7.089, 23.931], [3.892, 4.284, 23.877], [2.181, 6.53, 19.428], [2.01, 3.263, 19.944], [0.388, 9.53, 23.876], [3.89, 5.658, 22.406], [6.925, 4.147, 16.538], [7.344, 5.536, 20.233], [7.396, 1.843, 23.946], [3.892, 0.411, 22.418], [0.394, 4.286, 23.873], [5.672, 6.514, 19.499], [5.646, 9.498, 21.927], [2.143, 6.777, 22.108], [5.646, 2.993, 23.512], [2.145, 1.525, 22.123], [3.952, 8.481, 15.28], [5.642, 6.771, 22.115], [0.29, 0.238, 20.278], [2.139, 9.501, 21.922], [9.144, 4.25, 21.922], [2.145, 2.997, 23.508], [5.645, 1.522, 22.13], [5.014, 1.347, 16.849], [0.114, 6.329, 16.529], [9.143, 1.526, 22.126], [7.394, 0.408, 22.418], [0.477, 5.461, 20.226], [0.853, 3.093, 16.252], [5.685, 4.402, 18.362], [2.141, 8.241, 23.501], [3.572, 8.174, 19.43], [3.684, 4.942, 16.823], [0.391, 5.66, 22.4], [7.396, 4.284, 23.88], [9.136, 9.5, 21.925], [9.065, 1.214, 19.636], [9.134, 4.471, 19.722], [0.392, 7.09, 23.927], [8.637, 10.266, 15.172], [8.522, 4.425, 12.051], [7.67, 9.648, 12.247], [4.482, 6.311, 13.819], [5.421, 5.057, 15.604], [4.179, 10.214, 11.884], [9.567, 10.382, 13.412], [0.968, 8.126, 19.144], [0.177, 0.386, 16.784], [8.369, 1.421, 12.859], [2.392, 4.59, 18.524], [3.95, 8.357, 17.356], [5.694, 10.054, 19.635], [0.064, 4.393, 13.995], [2.809, 9.82, 13.199], [0.61, 1.039, 13.756], [1.846, 2.782, 13.842], [3.629, 2.803, 16.775], [10.019, 4.587, 15.989], [8.514, 7.351, 10.867], [1.39, 8.882, 15.247], [6.781, 7.989, 11.485], [7.827, 2.874, 19.937]]}, "structure_after_r2SCAN": {"cell_angstrom": [10.5, 10.5, 29.0], "elements": "O O Si O Si O O O O O Si Si O O O O O O O Si O O Si O O O O O Si O O O O Si O Si O Si O O Si O O O Si O O O Si O Si Si Si Si Si O O O O O O O O O Si Si Si Si O Si O Si O O O Hf O O O O O O O Hf Hf O O O O O Hf Hf O O O O O O Hf Hf O O Hf O Hf O O Hf Hf O Hf Hf O O Hf O Hf O O Hf O O O O O O Hf O Hf O O Hf O O O Hf O Hf Hf O O Hf Hf O O O O Nd O Sn Sn O O O O Sn Sn O O O Nd O Sn O O Sn O", "tags": "11101100100001111100010011001010101110101001101101000000001100000111111121221212111222211121221111211111122112211222122221212222112211121122211211111111111111111111111", "positions_angstrom": [[3.607, 4.888, 11.721], [9.463, 1.823, 10.224], [2.197, 0.503, 9.316], [2.556, 7.418, 8.523], [2.335, 9.164, 14.395], [8.646, 8.16, 16.743], [2.048, 0.667, 7.696], [3.734, 3.728, 5.762], [1.412, 9.629, 9.626], [0.396, 8.59, 7.479], [4.088, 7.032, 8.173], [5.14, 9.681, 6.644], [4.251, 5.845, 7.085], [5.876, 1.793, 15.631], [5.588, 0.62, 12.632], [0.479, 3.495, 11.69], [0.355, 7.364, 9.886], [10.218, 8.814, 12.134], [7.866, 5.01, 7.374], [4.957, 4.532, 6.447], [5.914, 10.472, 7.845], [8.332, 10.408, 8.963], [1.022, 4.642, 8.336], [4.654, 8.32, 7.383], [4.225, 3.474, 9.953], [6.135, 8.874, 9.833], [7.579, 8.41, 7.674], [7.849, 2.363, 8.113], [6.99, 4.556, 11.376], [9.134, 9.117, 5.602], [2.802, 0.028, 15.236], [1.551, 3.405, 7.424], [7.072, 4.325, 9.763], [1.189, 8.236, 8.827], [6.958, 1.314, 10.564], [9.964, 7.483, 11.253], [4.888, 8.221, 12.19], [7.139, 3.821, 8.193], [2.179, 5.063, 9.382], [9.204, 5.132, 5.23], [0.235, 2.764, 10.249], [6.347, 9.361, 5.568], [3.873, 10.435, 5.971], [10.367, 3.993, 9.241], [7.109, 0.616, 12.067], [7.524, 7.031, 5.487], [6.344, 5.96, 11.954], [1.519, 1.845, 9.952], [2.306, 0.413, 6.112], [3.64, 0.287, 10.049], [7.704, 5.474, 5.825], [7.001, 9.549, 8.669], [0.225, 5.644, 5.618], [2.143, 3.384, 5.883], [7.676, 8.526, 6.049], [5.615, 3.677, 7.664], [6.231, 4.824, 5.418], [2.024, 1.841, 5.379], [4.544, 6.265, 9.564], [5.903, 3.494, 12.023], [0.423, 7.21, 5.162], [0.58, 5.734, 7.212], [1.295, 9.807, 5.447], [1.266, 4.502, 5.054], [0.193, 8.676, 5.887], [3.626, 4.995, 10.051], [9.971, 4.64, 12.411], [8.128, 1.428, 9.443], [10.423, 6.144, 12.09], [8.519, 9.737, 16.435], [3.454, 2.253, 12.367], [4.359, 3.274, 11.585], [8.529, 6.259, 21.662], [3.281, 2.421, 19.951], [6.78, 9.012, 23.436], [5.032, 7.723, 23.056], [3.353, 5.286, 19.874], [1.534, 3.74, 21.472], [1.569, 1.025, 18.279], [3.284, 1.329, 23.495], [7.817, 4.026, 14.769], [4.664, 9.453, 17.144], [1.817, 9.168, 17.194], [8.536, 2.481, 23.06], [-0.219, -0.104, 21.962], [5.038, 3.731, 21.476], [-0.215, 1.33, 23.489], [4.535, 6.252, 17.194], [3.301, -0.365, 19.874], [6.811, -0.154, 19.93], [8.53, 7.724, 23.055], [0.107, 7.752, 16.632], [3.277, 9.014, 23.43], [6.781, 6.572, 23.483], [2.016, 6.376, 16.96], [8.136, 3.979, 17.354], [4.979, 1.127, 18.355], [5.89, 7.853, 19.082], [6.781, 5.14, 21.956], [1.085, 0.858, 16.314], [2.625, 4.837, 14.648], [7.708, 0.173, 17.466], [5.145, 2.788, 19.493], [9.801, 2.394, 19.229], [1.495, 9.434, 19.221], [3.279, 6.574, 23.482], [3.282, 3.769, 23.428], [1.581, 6.036, 19.006], [1.45, 2.709, 19.417], [-0.223, 9.015, 23.427], [3.28, 5.143, 21.956], [6.44, 3.61, 16.07], [6.683, 5.021, 19.781], [6.786, 1.327, 23.497], [3.282, -0.104, 21.968], [-0.217, 3.77, 23.424], [5.075, 6.15, 19.149], [5.035, 8.982, 21.478], [1.532, 6.262, 21.658], [5.036, 2.478, 23.063], [1.534, 1.01, 21.674], [3.425, 7.99, 14.876], [5.031, 6.256, 21.666], [-0.278, -0.204, 19.836], [1.529, 8.986, 21.472], [8.534, 3.735, 21.473], [1.534, 2.481, 23.058], [5.035, 1.006, 21.681], [4.385, 0.947, 16.455], [-0.422, 5.904, 16.355], [8.532, 1.01, 21.676], [6.783, -0.107, 21.969], [-0.144, 5.01, 19.771], [0.266, 2.676, 16.07], [5.024, 3.872, 17.816], [1.53, 7.726, 23.052], [3.019, 7.667, 19.047], [3.262, 4.554, 16.502], [-0.219, 5.145, 21.95], [6.786, 3.768, 23.431], [8.526, 8.985, 21.476], [8.471, 0.752, 19.227], [8.538, 3.998, 19.326], [-0.218, 6.574, 23.478], [8.248, 9.906, 14.848], [8.475, 4.322, 11.937], [7.589, 9.536, 12.142], [4.32, 6.14, 13.632], [5.078, 4.713, 15.217], [4.145, 10.077, 11.822], [9.521, 10.188, 13.389], [0.396, 7.679, 18.714], [-0.432, -0.297, 16.769], [8.41, 1.262, 12.778], [1.859, 4.124, 18.088], [3.407, 7.911, 16.982], [5.115, 9.643, 19.186], [-0.115, 4.282, 13.911], [2.551, 9.547, 12.828], [0.522, 0.775, 14.119], [1.747, 2.812, 13.843], [3.008, 2.44, 16.098], [9.504, 4.176, 15.75], [8.452, 7.241, 10.761], [0.866, 8.594, 14.797], [6.729, 7.884, 11.418], [7.217, 2.395, 19.493]]}, "notes_on_the_results": {"known_limit": "Where our DFT code holds a lanthanide's 4f shell in the core, it uses pslibrary's PAW files with an added f projector. That projector was set by agreement with VASP, so a repeat in VASP isn't wholly independent. "}, "run_times": ["melt and quench of 2 cells with the learned potential PET-MAD, 64 runs (167 atoms): 2,183 to 5,127 s each on 4 vCPUs (AMD EPYC, Intel Xeon).", "r²SCAN relaxation in our DFT code, 128 runs (167 atoms): 126 to 1,354 s each on 16 vCPUs (AMD EPYC, Intel Xeon).", "HSE06 single point in our DFT code, 3 runs (167 atoms): 932 to 1,155 s each on 16 vCPUs (Intel Xeon)."]}